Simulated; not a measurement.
{"formula": "Gd2OsB6", "space_group": "Pbam", "property": "orbital make-up of the electronic states", "method": {"name": "r²SCAN, with Löwdin's projections of the states", "program": "our DFT code", "known_error": "In our tests on 61 crystals, our DFT code and VASP agreed within 0.05 eV on a centre and 1 point on a share nine times in ten, but another choice of orbitals often changes a share by 10 to 60% of itself, and typically moves a centre by 0.1 eV, or by 0.3 for an early metal's d and 0.7 for a metal's p."}, "notes": ["Our DFT code projects the states on free atoms' orbitals, made orthogonal by Löwdin's method, and our own script averages over energy, so counts and shares are approximate.", "A shell's centre is the mean energy of the middle 80% of its filled states, over all its element's atoms, and its marks are the means around their 10% and 90% points. Its count includes its share of the bonds, so a formally empty shell has one too.", "r²SCAN puts Gd's filled 4f states about 3 eV too high, and its empty ones too low.", "Energies are from the Fermi level, and states are counted down to −12 eV, or −17 for Gd 5d and B 2p. A shell may have gaps between its marks, so its centre is a mean and needn't be a level. Weight in a distant band can pull a mark far out, and the centre too.", "Densities of states are of both spins, and are converged to about 5%, except beside narrow peaks and in dips. Those at the Fermi level are averaged over about 0.1 eV, so beside a steep edge they take in its tail.", "The rest of the states lies in shells that aren't named, such as most elements' outer s, or in no orbital, as between the atoms. Most metals' empty p shells aren't projected on, so their neighbours' counts and shares take in part of that weight.", "The d shell of Gd is wide enough to take in part of the neighbours' states, so its weight in the filled states and at the Fermi level can be too high.", "These states are calculated without spin–orbit coupling, which would split Gd 4f and Os 5d.", "The remaining notes are on the crystal's structure and ground state.", "r²SCAN can choose the wrong magnetic order in a metal."], "caution": "The crystal's structure or ground state is in some doubt; see the notes after the results.", "structure": {"cell": {"a": 9.231, "b": 11.577, "c": 3.687}, "sites": [["Gd", "4g", 0.0554, 0.1258, 0], ["Gd", "4g", 0.1763, 0.4131, 0], ["Os", "4g", 0.1379, 0.6783, 0], ["B", "4h", 0.0143, 0.2867, 0.5], ["B", "4h", 0.0541, 0.568, 0.5], ["B", "4h", 0.1153, 0.9679, 0.5], ["B", "4h", 0.1333, 0.8132, 0.5], ["B", "4h", 0.21, 0.2316, 0.5], ["B", "4h", 0.2462, 0.58, 0.5]], "relaxed_in": "r²SCAN", "starting_structure": "a calculated one from the Materials Project"}, "values": {"filled_shells": {"Gd 5d": {"electrons_per_atom": 2.1, "centre_eV": -4.11, "lower_mark_eV": -9.5, "upper_mark_eV": -1.2}, "Gd 4f": {"electrons_per_atom": 7.1, "centre_eV": -4.45, "lower_mark_eV": -4.9, "upper_mark_eV": -3.9}, "Os 5d": {"electrons_per_atom": 6.6, "centre_eV": -3.49, "lower_mark_eV": -7.0, "upper_mark_eV": -1.5}, "B 2p": {"electrons_per_atom": 2.4, "centre_eV": -4.39, "lower_mark_eV": -9.0, "upper_mark_eV": -1.6}}, "states_at_the_fermi_level_per_eV_per_atom": 0.054, "mean_states_per_eV_per_atom_in_ranges_from_the_fermi_level": {"−1.5 to 0 eV": 0.19, "−0.3 to 0 eV": 0.068, "0 to 0.3 eV": 0.079, "0 to 1.5 eV": 0.24}, "shares_at_the_fermi_level_percent": {"Gd 5d": 38, "B 2p": 35, "Os 5d": 20, "Gd 4f": 4, "the rest": 4}, "states_at_the_fermi_level_per_eV_per_atom_of_its_element": {"Gd 5d": 0.094, "Gd 4f": 0.009, "Os 5d": 0.096, "B 2p": 0.028}}, "ground_state": {"method": "r²SCAN", "program": "our DFT code", "energy_above_hull_meV_per_atom": 0, "magnetic_order": "ferromagnetic", "kind_of_order_is_decided_in_this_method": false}, "notes_on_the_results": {"notes": ["Within 1.5 eV of the Fermi level the density of states, per eV and atom and averaged over about 0.1 eV, is highest (0.42) at +1.40 eV. Within 1.5 eV of the Fermi level it is lowest (0.052) at −0.05 eV.", "The remaining notes are on the crystal's structure and ground state.", "The magnetic order is undecided, since the lowest states are too close to rank with confidence."]}, "run_times": {"this_property": ["Our DFT code, r²SCAN single point with density of states (36 atoms, 120 k-points, 756-point k-mesh for the density of states, spin-polarised): 4.4 min on 16 vCPUs (AMD EPYC)."]}}